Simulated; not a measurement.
{"material": "BaZnSi", "space_group": "P6_3/mmc (194)", "method": "Plane-wave PAW DFT in our DFT code, on a perfect, fully ordered crystal, which may really be disordered, or stable only at another pressure or temperature. The main method, r²SCAN, relaxed it at 0 K within its space group, and searched its primitive cell for a lower electronic or magnetic state. Its Fermi surface is in r²SCAN, PBEsol, LAK (the meta-GGA of Lebeda, Aschebrock and Kümmel), HSE06 and r²SCAN with spin–orbit coupling, all from that structure and any moments, with no further search. Spin–orbit coupling is left out unless it's named. The interpolated bands were cut into sheets at a row of energies, for a thermal mean at 295 K, and Chambers's formula was summed over the electrons' semiclassical orbits on them, without magnetic breakdown. Except in any section on phonons, the scattering isn't calculated. Every state is assumed to have either the same mean free path λ or the same relaxation time, whose size then cancels from the weak-field Hall coefficient.", "definitions": "The Hall tensor R is that of E = (R B) × J, and is negative for electrons. Its mean is a third of its trace. The Hall density is 1/|eR|, from that mean, and counts the carriers only for a single round pocket. ρλ is the resistivity times an equal path, and its mean is that of the mean conductivity. The Hall mobility is the size of the mean R over the mean resistivity, so in an anisotropic metal it mixes directions. It's left out where the anisotropy is extreme, or puts it above the mobility for every choice of axes. The ballistic conductance is per area of the named plane. x lies along a, y in the plane of a and b, and z at right angles to both.", "tests": "Our tests, as shares of a Hall tensor's largest component (or of 0.5e-10 m³/C, if that is more), for assumed scattering: in the main method, finer meshes and sheets moved about 4,000 metals' tensors at 0 K by a median 0.3%, about one in 100 by over 10%, and the worst by 56%. Our own sum over the triangles stands in for the orbits where the usual sheets failed, where ρλ differs over tenfold between directions, or where the tensors at 0 and 295 K lie very far apart. In PBEsol, VASP with BoltzTraP2 repeated 131 cells of up to 8 atoms within a median 2.5% for equal paths and 5% for equal times, though a tenth were over about 20% off, and the worst 73%. The finer settings moved the mean transverse magnetoresistance at 100 T nm by a median 0.3% of itself and up to 20%, where it's over 0.001%. HSE06's k-mesh is twice as coarse as the others', and neither it nor the phonons' meshes were tested.", "lab_check": "Our Hall coefficients missed their lab check, which was fixed beforehand for equal paths. In 15 nonmagnetic compounds at room temperature, two of them silicides and none an aluminide, the main method's differed from the measured ones by a median 59%, with one sign wrong, and 5 of 14 elements' signs were wrong too. For equal times the compounds' differed by 57%, with no sign wrong. With the phonons' own scattering they differed by 39%, with no sign wrong, in the 14 that gave a value. Most of the measurements are of films or were read off figures, and three doubtful ones were left out. Other studies of three of our worst misses, which we looked for only afterwards, differ from those used by up to tenfold and lie nearer to ours, so these figures may overstate our errors up to twofold.", "series": ["Crystals in P6_3/mmc with 2 Si, 2 Zn and 2 X in the primitive cell: Hall coefficients", "Crystals in P6_3/mmc with 2 Ba, 2 Zn and 2 X in the primitive cell: Hall coefficients"], "doubts": ["Some of these results are doubtful; see the notes after them."], "with_the_phonons'_scattering": "Its phonons weren't calculated, so its stability is unchecked too.", "Hall_coefficient_at_295_K_for_assumed_scattering_1e-10_m3_C": {"r²SCAN": {"equal_mean_free_paths": {"field along a": -22.2, "field along c": 9.46, "mean": -11.7}, "equal_relaxation_times": {"field along a": -12.7, "field along c": 44.4, "mean": 6.34}}, "PBEsol": {"equal_mean_free_paths": {"field along a": -16.4, "field along c": 6.83, "mean": -8.63}, "equal_relaxation_times": {"field along a": -10.8, "field along c": 33.8, "mean": 4.09}}, "LAK": {"equal_mean_free_paths": {"field along a": -28.9, "field along c": 12.4, "mean": -15.1}, "equal_relaxation_times": {"field along a": -13.6, "field along c": 59.6, "mean": 10.8}}, "HSE06": {"equal_mean_free_paths": {"field along a": -31.4, "field along c": 12.8, "mean": -16.7}, "equal_relaxation_times": {"field along a": -13.6, "field along c": 64.5, "mean": 12.4}}, "r²SCAN with spin–orbit coupling": {"equal_mean_free_paths": {"field along a": -22.9, "field along c": 9.45, "mean": -12.1}, "equal_relaxation_times": {"field along a": -13.2, "field along c": 44.4, "mean": 5.99}}}, "its_mean_for_equal_paths": {"sign": "All 5 methods with a value have it negative, though they share that assumption.", "range_across_methods_1e-10_m3_C": 8.07, "as_percent_of_their_mean_size": 63.0, "equal_times_give_the_opposite_sign_in": ["r²SCAN", "PBEsol", "LAK", "HSE06", "r²SCAN with spin–orbit coupling"]}, "by_band_in_r²SCAN_for_equal_paths": {"about": "The bands near the Fermi level, upwards in energy, but for those with next to no part. Two that a screw axis sticks together on a face of the zone count as one.", "bands": [{"percent_of_the_conductivity": 4.7, "part_of_the_mean_Hall_coefficient_1e-10_m3_C": 6.61}, {"percent_of_the_conductivity": 41.1, "part_of_the_mean_Hall_coefficient_1e-10_m3_C": 11.2}, {"percent_of_the_conductivity": 54.1, "part_of_the_mean_Hall_coefficient_1e-10_m3_C": -29.5}]}, "magnetoresistance": {"about": "The rise of the resistivity in a field, in % and to no finer than 0.001, for equal paths. It depends only on the field times the path. A mean is over fields and currents along x, y and z. These values have no lab check.", "transverse_mean": {"r²SCAN": {"100 T nm": 1.5, "1000 T nm": 60.0}, "PBEsol": {"100 T nm": 1.2, "1000 T nm": 52.0}, "LAK": {"100 T nm": 1.6, "1000 T nm": 73.0}, "HSE06": {"100 T nm": 1.6, "1000 T nm": 77.0}, "r²SCAN with spin–orbit coupling": {"100 T nm": 2.0, "1000 T nm": 62.0}}, "longitudinal_mean": {"r²SCAN": {"100 T nm": 0.14, "1000 T nm": 4.0}, "PBEsol": {"100 T nm": 0.15, "1000 T nm": 4.8}, "LAK": {"100 T nm": 0.13, "1000 T nm": 3.5}, "HSE06": {"100 T nm": 0.13, "1000 T nm": 3.6}, "r²SCAN with spin–orbit coupling": {"100 T nm": 0.13, "1000 T nm": 3.8}}, "in_r²SCAN_at_100_T_nm": {"field along x": {"current along x": 0.12, "current along y": 0.58, "current along z": 2.4}, "field along y": {"current along x": 0.58, "current along y": 0.12, "current along z": 2.4}, "field along z": {"current along x": 1.5, "current along y": 1.5, "current along z": 0.16}}}, "Fermi_surface": {"r²SCAN": {"rho_lambda_1e-16_ohm_m2": {"along a": 44.7, "along c": 112.0, "mean": 55.9}, "mean_speed_1e5_m_s": 4.96, "ballistic_conductance_1e15_S_m2": {"(0001)": 0.0784, "(10-10)": 0.152, "(11-20)": 0.152, "(10-11)": 0.147}}, "PBEsol": {"rho_lambda_1e-16_ohm_m2": {"along a": 34.0, "along c": 89.1, "mean": 42.9}, "mean_speed_1e5_m_s": 4.55, "ballistic_conductance_1e15_S_m2": {"(0001)": 0.0994, "(10-10)": 0.199, "(11-20)": 0.2, "(10-11)": 0.192}}, "LAK": {"rho_lambda_1e-16_ohm_m2": {"along a": 59.3, "along c": 136.0, "mean": 73.0}, "mean_speed_1e5_m_s": 4.91, "ballistic_conductance_1e15_S_m2": {"(0001)": 0.0647, "(10-10)": 0.116, "(11-20)": 0.116, "(10-11)": 0.112}}, "HSE06": {"rho_lambda_1e-16_ohm_m2": {"along a": 62.7, "along c": 146.0, "mean": 77.4}, "mean_speed_1e5_m_s": 5.33, "ballistic_conductance_1e15_S_m2": {"(0001)": 0.0612, "(10-10)": 0.109, "(11-20)": 0.11, "(10-11)": 0.105}}, "r²SCAN with spin–orbit coupling": {"rho_lambda_1e-16_ohm_m2": {"along a": 44.8, "along c": 114.0, "mean": 56.2}, "mean_speed_1e5_m_s": 4.95, "ballistic_conductance_1e15_S_m2": {"(0001)": 0.0774, "(10-10)": 0.152, "(11-20)": 0.152, "(10-11)": 0.146}}}, "at_0_K": {"Hall_coefficient_1e-10_m3_C": {"r²SCAN": {"equal_mean_free_paths": {"field along a": -22.5, "field along c": 9.32, "mean": -11.9}, "equal_relaxation_times": {"field along a": -12.7, "field along c": 45.1, "mean": 6.58}}, "PBEsol": {"equal_mean_free_paths": {"field along a": -16.1, "field along c": 6.65, "mean": -8.53}, "equal_relaxation_times": {"field along a": -10.6, "field along c": 34.2, "mean": 4.36}}, "LAK": {"equal_mean_free_paths": {"field along a": -29.6, "field along c": 12.3, "mean": -15.7}, "equal_relaxation_times": {"field along a": -13.8, "field along c": 60.4, "mean": 10.9}}, "HSE06": {"equal_mean_free_paths": {"field along a": -31.0, "field along c": 12.6, "mean": -16.5}, "equal_relaxation_times": {"field along a": -13.7, "field along c": 65.0, "mean": 12.5}}, "r²SCAN with spin–orbit coupling": {"equal_mean_free_paths": {"field along a": -23.2, "field along c": 9.32, "mean": -12.3}, "equal_relaxation_times": {"field along a": -13.3, "field along c": 45.0, "mean": 6.17}}}, "largest_change_of_a_component_with_finer_meshes_and_sheets_in_r²SCAN": {"equal_mean_free_paths": {"1e-10_m3_C": 0.022, "percent_of_the_largest_component": 0.1}, "equal_relaxation_times": {"1e-10_m3_C": 0.04, "percent_of_the_largest_component": 0.1}}}, "copper_calculated_likewise": {"Hall_coefficient_at_295_K_1e-10_m3_C": {"with_the_phonons'_scattering": {"r²SCAN": -0.399, "PBEsol": -0.389, "RPBE": -0.477}, "equal_mean_free_paths": {"r²SCAN": -0.357, "PBEsol": -0.358, "LAK": -0.35, "HSE06": -0.375}, "equal_relaxation_times": {"r²SCAN": -0.452, "PBEsol": -0.453, "LAK": -0.444, "HSE06": -0.472}}, "transverse_magnetoresistance_at_100_T_nm_percent": {"r²SCAN": 0.027, "PBEsol": 0.027, "LAK": 0.027, "HSE06": 0.028}}, "structure_in_r²SCAN": {"conventional_cell": {"lengths_A": [4.3527, 4.3527, 9.8327], "angles_deg": [90.0, 90.0, 120.0]}, "primitive_vectors_A": [[4.3527, 0.0, 0.0], [-2.1763, 3.7695, 0.0], [0.0, 0.0, 9.8327]], "fractional_sites": [["Ba", 0.0, 0.0, 0.0], ["Ba", 0.0, 0.0, 0.5], ["Zn", 0.3333, 0.6667, 0.25], ["Zn", 0.6667, 0.3333, 0.75], ["Si", 0.3333, 0.6667, 0.75], ["Si", 0.6667, 0.3333, 0.25]]}, "notes_on_the_results": {"doubts": ["The mean Hall coefficient's sign depends on the scattering: r²SCAN's for equal paths is the opposite of that for equal times, and so may be wrong.", "In r²SCAN its bands' parts of the mean Hall coefficient for equal paths nearly cancel, so unequal scattering could change even its sign.", "In r²SCAN its ρλ differs 2.5-fold between directions, so a polycrystal's Hall coefficient can lie far from this mean."]}, "run_times": ["r²SCAN relaxation of the crystal, with a search for lower electronic states, in our DFT code (6 atoms): 56 s on 32 vCPUs (AMD EPYC 9755).", "r²SCAN Fermi sheets at 295 K, with their orbits in a magnetic field, in our DFT code (6 atoms): 136 s on 16 vCPUs (Intel Xeon).", "r²SCAN Fermi sheets at 0 K, with their orbits in a magnetic field, in our DFT code, 2 runs (6 atoms): 15 to 34 s each on 16 vCPUs (AMD EPYC, AMD EPYC 9755).", "PBEsol Fermi sheets at 295 K, with their orbits in a magnetic field, in our DFT code (6 atoms): 95 s on 16 vCPUs (AMD EPYC).", "PBEsol Fermi sheets at 0 K, with their orbits in a magnetic field, in our DFT code (6 atoms): 16 s on 16 vCPUs (Intel Xeon).", "LAK Fermi sheets at 295 K, with their orbits in a magnetic field, in our DFT code (6 atoms): 83 s on 16 vCPUs (AMD EPYC).", "LAK Fermi sheets at 0 K, with their orbits in a magnetic field, in our DFT code (6 atoms): 14 s on 16 vCPUs (Intel Xeon).", "HSE06 Fermi sheets at 295 K, with their orbits in a magnetic field, in our DFT code (6 atoms): 171 s on 16 vCPUs (Intel Xeon).", "HSE06 Fermi sheets at 0 K, with their orbits in a magnetic field, in our DFT code (6 atoms): 21 s on 16 vCPUs (AMD EPYC).", "r²SCAN with spin–orbit coupling Fermi sheets at 295 K, with their orbits in a magnetic field, in our DFT code (6 atoms): 241 s on 16 vCPUs (AMD EPYC).", "r²SCAN with spin–orbit coupling Fermi sheets at 0 K, with their orbits in a magnetic field, in our DFT code (6 atoms): 23 s on 16 vCPUs (AMD EPYC)."]}